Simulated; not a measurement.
{"formula": "Y3Al5O12", "space_group": "Ia-3d", "property": "point defect", "of": {"defect": "interstitial Y"}, "method": {"name": "r²SCAN supercell at one k-point, searched from several starting structures in PBEsol, corrected for its size, and set against HSE06's band edges, with the energies of the states that are stable or nearly so from a larger supercell of 160 atoms", "program": "VASP 6.6.1, with our DFT code for the band edges and the permittivity, and pydefect 0.10.1 for the correction", "known_error": "This sort of defect wasn't checked systematically, but donors' levels deeper than 0.1 eV were 0.4 eV from measured ones on average, and anion vacancies' 0.6 eV; formation energies were 0.5 eV off for Schottky and Frenkel pairs, nearly all in halides, and a like calculation of neutral oxygen vacancies was 0.8 eV off; those tests had no larger supercell."}, "notes": ["The remaining notes are on the crystal's structure and ground state.", "The gap in r²SCAN is typically 20 to 30% too narrow, by our tests."], "caution": "Some of these results are doubtful; see the notes after them.", "values": {"host_band_gap_eV": 6.25, "stable_charges": null, "transition_levels": [{"charges": "+3/+2", "above_valence_band_eV": 4.75, "below_conduction_band_eV": 1.5, "kind": "electron localised at the defect"}, {"charges": "+2/+1", "above_valence_band_eV": null, "below_conduction_band_eV": null}, {"charges": "+1/0", "above_valence_band_eV": null, "below_conduction_band_eV": null}], "formation_energy_with_fermi_level_at_valence_band_top_eV": {"+3": -6.94, "+2": -2.19, "+1": null, "0": 9.3}, "formation_energy_with_fermi_level_in_mid_gap_eV": 2.44, "growth_for_these_energies": {"favours_the_defect": "most", "chemical_potentials_from_elements_at_0_K_eV": {"Y": -1.4}, "in_equilibrium_with": ["solid YAlO₃ from the Materials Project", "solid YAl₂ from the Materials Project"]}, "opposite_growth": {"chemical_potentials_from_elements_at_0_K_eV": {"Y": -8.41}, "in_equilibrium_with": ["O₂ gas at 1000 K and 1 bar", "solid Al₂O₃ from the Materials Project"], "adds_to_formation_energy_eV": 7.02}, "unpaired_electrons": {"+3": 0, "+2": 1, "+1": 0, "0": 1}, "capture_of_a_carrier": {"charge_before": 2, "captures": "hole", "zero_phonon_line_eV": 4.75, "relaxation_energy_eV": 0.83, "mean_phonon_energy_meV": 67, "huang_rhys_factor": 12.4, "classical_barrier_to_nonradiative_capture_eV": 4.63, "emission_peak_if_radiative_eV": 3.92, "emission_width_at_300_K_eV": 0.6}}, "structure": {"cell": {"a": 12.01}, "sites": [["Y", "24c", 0.125, 0, 0.25], ["Al", "16a", 0, 0, 0], ["Al", "24d", 0.375, 0, 0.25], ["O", "96h", 0.0307, 0.0504, 0.6489]], "relaxed_in": "r²SCAN", "starting_structure": "a measured one from the Crystallography Open Database"}, "ground_state": {"method": "r²SCAN", "program": "our DFT code", "energy_above_hull_meV_per_atom": 0, "magnetic_order": "none"}, "notes_on_the_results": {"notes": ["Charges from +3 to −1 were calculated, in a supercell of 80 atoms whose images lie 10.4 Å apart. There, at one mean-value k-point, away from Γ, VASP relaxed 23 defect structures with PBEsol, and then, with r²SCAN, the best at each charge that the defect held. A relaxation stops, often at its first step in the second functional, once it is predicted to gain under 4 meV more in the first or 8 meV in the second, and that gain is counted. One that runs out of steps may have up to 50 meV left. The size correction (after Kumagai and Oba) uses a static permittivity of 11.1.", "Aligned by the mean electrostatic potential, HSE06's valence-band top lies 0.84 eV below r²SCAN's, and its conduction-band bottom 0.31 eV above r²SCAN's, whose gap is 5.11 eV with the supercell's settings. Unless it is said below, a deep level stays put while those edges move, so its depth changes by that edge's shift.", "With r²SCAN, VASP also relaxed the states that are stable or nearly so in a larger supercell, of 160 atoms whose images lie 12.0 Å apart, and corrected them likewise. That changed their energies by −0.12 eV at +3, −0.13 eV at +2 with the electron trapped, −0.19 eV at +1 and −0.17 eV at 0. The results include those changes, while the structures, the relaxation that follows a capture and any other state's energy are the first cell's. Counting from the valence-band top, the first cell alone gave (+3/+2) at 4.76 eV; (+2/0) unsettled at 5.77 eV. A still larger cell might move the formation energy by up to as much again, either way.", "At the level (+3/+2) the electron is localised on a pair of Y that were 3.14 Å apart. Its energy is taken from the orbital that it fills, in the distorted cell with that orbital empty, since r²SCAN would spread it out, and moves with the conduction-band bottom from r²SCAN to HSE06. The charges' crossing (+3/0) lies 5.41 eV above the valence-band top.", "At a charge of +3, it has 5 O at 2.01 to 2.38 Å, and one Al atom has moved 1.6 Å away from it. At a charge of 0, with one unpaired electron and 87% of the atoms' spin on three Y, it has 6 O at 2.06 to 2.34 Å, and one Al atom has moved 1.5 Å away from it. At a charge of +2 the defect has the localised electron. It is shared by two Y, which close from 3.14 to 2.95 Å and hold 43% and 37% of its orbital.", "From its element at 0 K, whatever else that would form, it costs 1.40 eV less.", "At a charge of +2 the defect can capture a hole from the valence-band top, which frees 4.75 eV. The atoms then move, by 2.0 amu^½ Å in mass-weighted distance, and give 0.83 eV to phonons, so the emission peaks at 3.92 eV. Of that relaxation, 0.40 eV is the correction for the cell's size, mostly for the ions' polarisation beyond it. The motion and its forces are only those within the cell. By the forces that set off that motion, the phonons' mean energy is 67 meV, and so the Huang–Rhys factor is 12. That makes the band 0.56 eV wide at half its height in the cold, and 0.60 eV at 300 K. The two states' parabolas cross 4.6 eV up, which is the classical barrier to capture without light. Any error in HSE06's gap passes into these energies. Stiff modes rule the phonons' mean energy, so the Huang–Rhys factor is a lower bound. The hole is taken from its band's edge, though by this method it first traps itself in this crystal, by 0.69 eV, which would lower the zero-phonon line by as much. In our tests in GaN, this method's emission peaks were 0.15 to 0.9 eV too low.", "The closed shell at a charge of +1 came out unstable beside a stable open one, from whose structure it wasn't started. So a lower form or spin of it may have been missed, and its energy and levels aren't settled. By this method an electron also traps itself in the perfect crystal, by perhaps 0.25 eV, so no more than the rest of its depth binds it to the defect.", "These numbers aren't settled, and are only for information. The charges that came out stable are +3, +2 and 0. With the Fermi level at the valence-band top, the formation energy came out at 3.73 eV at a charge of +1. Counted from the valence-band top, the runs put the level (+2/0) at 5.75 eV.", "With the Fermi level at the valence-band top, the formation energy is 16.78 eV at a charge of −1. By these runs that charge is never stable, and in a larger cell the defect may not keep it.", "O₂ is taken as no richer than at 1000 K and 1 bar, and all else is at 0 K. With the Fermi level less than 2.31 eV above the valence-band top its energy is below zero, so it would form until it had pushed the Fermi level back.", "The size correction reaches 2.0 eV in the first supercell, so the energy at a charge of +3 is less sure. Its structure at a charge of +1 isn't described here, and may differ by bonds that are broken or made. Each charge's spin was chosen in PBEsol, at a k-point that splits degenerate levels, so a higher one may be the true one. Only its likeliest places were calculated, so a lower one may have been missed. Only the nearest neighbours are listed, so longer bonds may be left out. Where Y has a partly filled d shell, its levels are less sure, since r²SCAN misplaces such a shell. HSE06 often makes so wide a gap too narrow, by a few tenths of an eV or, in the widest, by over 2 eV, so levels may lie further from one edge or both than is given, and one just inside the true gap may be missed. The edges' error also passes into the formation energies of charged states, and of those with a shallow or localised carrier."]}, "run_times": {"this_property": ["Our DFT code, r²SCAN single point (80 atoms, 3×3×3 k-mesh): 9 s on 16 vCPUs (AMD EPYC).", "Our DFT code, HSE06 single point with band energies (80 atoms, 2×2×2 k-mesh, bands at 1 k-point): 2.5 min on 32 vCPUs (AMD EPYC).", "Our DFT code, r²SCAN single point with band energies (80 atoms, 3×3×3 k-mesh, bands at 4 k-points): 14 s on 16 vCPUs (AMD EPYC).", "Our DFT code, r²SCAN DFPT Γ-point phonons, permittivity and Born charges with their ground state (80 atoms, 3×3×3 k-mesh, further k-points of its own for the field's response): 4.8 min on 16 vCPUs (AMD EPYC).", "pydefect, finite-size charge corrections, 35 runs: 2 to 4 s each on 4 vCPUs, summing to 90 s.", "Its runs, timed or not, include those on the perfect crystal, and any on an element, but not those behind its hull of competing phases."]}}